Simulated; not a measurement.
{"formula": "La7Sn3", "space_group": "C2/m", "property": "relaxed structure and formation energy", "method": {"name": "r²SCAN", "program": "dft", "known_error": "On alloys and other crystals with few anions or none in our tests, it missed measured formation enthalpies by 0.05 eV per atom and volumes by 1.5% on average. Its competing phases and elements may have used any of our builds. Put on one zero, their energies agreed within 0.13 meV per atom in nine of ten, but about one magnetic run in fifty ended in another state."}, "notes": ["The values with spin–orbit coupling rest on a further run, with no atom moved. All the others leave it out.", "The hull is built from a list of measured and predicted phases of these elements, in the same method. Most of those were relaxed by a learned potential and then loosely by DFT, which in a few left the potential's cell as it was.", "The states at the Fermi level are averaged over about 0.1 eV.", "A label such as La1 counts that element's sites, in the structure's order.", "The formation energy is relative to double hcp La and grey Sn.", "Our list of phases has no other structure of this formula, so none was compared.", "r²SCAN puts grey tin, the reference for Sn, about 0.1 eV per atom too far below white tin, the metal (against the real difference in Mehl et al., arXiv:2010.07168). So a metal's formation energy can be about 0.1 eV too high for each Sn atom, as our fit to measured intermetallics also finds, with a wide scatter. That changes its energy above the hull only where elemental Sn is a competing phase."], "values": {"formation_energy_eV_per_atom": -0.631, "energy_above_hull_meV_per_atom": 35, "cohesive_energy_eV_per_atom": 4.36, "band_gap_eV": 0.0, "states_at_fermi_level_per_eV_per_atom": 1.05, "unenhanced_sommerfeld_coefficient_mJ_per_K2_per_mol_of_atoms": 2.47, "density_g_per_cm3": 6.81, "volume_Å3_per_atom": 32.4, "magnetic_order": "none", "formation_energy_with_spin_orbit_eV_per_atom": -0.632, "band_gap_with_spin_orbit_eV": 0.0, "states_at_fermi_level_with_spin_orbit_per_eV_per_atom": 1.05, "dimensions_of_bonding": 3, "is_polar": false, "nearest_neighbours_Å": {"La–Sn": 3.33, "La–La": 3.36}, "neighbours": {"La1": "4 Sn (2 at 3.35 and 2 at 3.57 Å) and 8 La (4 at 3.38 and 4 at 3.90 Å)", "La2": "7 La (2 at 3.36, 2 at 3.75 and 3 at 3.94 Å) and 5 Sn at 3.37 to 3.77 Å", "La3": "5 Sn (2 at 3.33, 1 at 3.45 and 2 at 3.85 Å) and 7 La at 3.36 to 3.90 Å", "La4": "8 La at 3.38 to 3.94 Å and 4 Sn at 3.49 Å", "Sn1": "12 La at 3.49 to 3.85 Å [cuboctahedron]", "Sn2": "10 La at 3.33 to 3.77 Å"}, "lowest_mixture_of_other_formulas": [{"formula": "La3Sn", "space_group": "Pm-3m", "share_of_atoms": 0.6, "formation_energy_eV_per_atom": -0.556, "structure_is_from": "the Materials Project"}, {"formula": "La5Sn3", "space_group": "P6_3/mcm", "share_of_atoms": 0.4, "formation_energy_eV_per_atom": -0.832, "structure_is_from": "the Materials Project"}], "energy_above_that_mixture_meV_per_atom": 35}, "structure": {"cell": {"a": 18.793, "b": 5.035, "c": 7.132, "beta": 106.22}, "sites": [["La", "2a", 0, 0, 0], ["La", "4i", 0.201, 0, 0.6363], ["La", "4i", 0.3702, 0, 0.1616], ["La", "4i", 0.4161, 0, 0.7032], ["Sn", "2c", 0, 0, 0.5], ["Sn", "4i", 0.1855, 0, 0.1517]], "relaxed_in": "r²SCAN", "before_relaxation": {"source": "a calculated one from the Alexandria database", "space_group": "C2/m", "cell": {"a": 18.685, "b": 5.083, "c": 7.077, "beta": 106.98}, "sites": [["La", "2a", 0, 0, 0], ["La", "4i", 0.2012, 0, 0.6401], ["La", "4i", 0.3779, 0, 0.1637], ["La", "4i", 0.4146, 0, 0.6949], ["Sn", "2c", 0, 0, 0.5], ["Sn", "4i", 0.1875, 0, 0.1505]]}}, "notes_on_the_results": {"notes": ["DFT reaches this structure both by itself and after a learned potential has taken the relaxation's first steps. No distortion of lower symmetry was looked for, except any that an order of spins or orbitals brings, so the crystal may be unstable against one.", "No lower state came from starting with parallel or opposed spins. The first, coarse run had moments, which died in the relaxation."]}, "run_times": {"relaxation_and_ground_state": ["The learned potential PET-MAD, first guess at the structure, which DFT may not use (10 atoms): 11 s on 4 vCPUs (AMD EPYC).", "r²SCAN single point, 3 runs (10 atoms): from 16 s (135 k-points, light settings) to 32 s (36 k-points, spin-polarised) on 4 vCPUs (AMD EPYC), summing to 73 s.", "r²SCAN single point, 16 runs (10 atoms): from 16 s to 33 s (both of those: 135 k-points, spin-polarised, light settings) on 16 vCPUs (AMD EPYC), summing to 5.7 min.", "r²SCAN relaxation, 5 runs (10 atoms): from 21 s (48 k-points, spin-polarised, 4 steps) to 3.7 min (144 k-points, spin-polarised, 16 steps) on 16 vCPUs (AMD EPYC), summing to 8.3 min.", "r²SCAN single point with band energies (10 atoms, 160 k-points, bands at 215 k-points): 23 s on 16 vCPUs (AMD EPYC).", "r²SCAN single point with density of states (10 atoms, 72 k-points, 576-point k-mesh for the density of states): 14 s on 16 vCPUs (AMD EPYC).", "r²SCAN+SOC single point with density of states (10 atoms, 72 k-points, 576-point k-mesh for the density of states): 71 s on 16 vCPUs (AMD EPYC).", "Together these used 4.3 vCPU-hours."]}}